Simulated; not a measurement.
{"subject": "A step of wet etching: the Hf–O bond of Hf(OH)₃–OHf(OH)₃, attacked in water by HF₂⁻, with 4 further water molecules", "context": "The cluster is a free molecule that stands for one site of HfO₂, with no lattice to hold it. A metal starts with at most four neighbours here, fewer than it has in many solids, and so may react far more easily than its film. Its levels include its uptake of water, which is taken to be fast, so they aren't like for like with a nonmetal's. It can take up only the case's own few waters, which it shares with any second metal, so it may still have too few. The etchant is met in buffered and dilute HF. Clusters and etchants are crossed systematically, so this needn't be a workable etch, and one step's rate isn't a film's etch rate.", "cluster_smiles": "[OH][Hf]([OH])([OH])[O:2][Hf:1]([OH])([OH])[OH]", "etchant_smiles": "[F-:3].F", "numbered_atoms": "1 is the centre, 2 leaves it, and 3 or an atom like it attacks. Protons on N, O, S and halogens are free to move, so the names are of the starting forms.", "total_charge": -1, "method": {"search": "A learned potential (OrbMol-v2), with a correction for the solvent that we fitted to DFT, searched at random for the complexes, intermediates and saddles, with protons passing directly or by way of the other molecules. It kept only paths on which the named etchant breaks the named bond, though a water may bind the centre too, and which leave the cluster's other bonds whole. So an attack by another of the molecules, on another bond or on a capping group may be faster. It also left out structures with a further bridge to a metal, which can be much lower. Most of that search ran on a quicker network that we taught to copy the potential, which then refined the lowest. A second search tried more of the waters on each metal, and other ways of sharing them and their protons, at the minima and saddles of the likelier paths, and a third did so again at those that then seemed to decide the barrier. DFT converged those that seemed clearly lower, and ωB97M-V chose among them. B3LYP-D4 binds each of a metal's ligands about 10 kJ/mol more weakly than ωB97M-V. That, and its liking for H₃O⁺, were then allowed for in choosing those forms, the paths and the side wells. All structures are closed shells, so no path by way of radicals, or of the solid's own electrons and holes, was searched.", "structures_and_vibrations": "B3LYP-D4 in PySCF, in a C-PCM continuum of water with SMD's radii (but at least 2 Å for metals), then converged the lowest candidates, followed each saddle downhill to both its ends by relaxations in short steps, and gave the vibrations, by differences of its forces. Its basis is def2-SVP on H to F, and def2-TZVP on heavier atoms without the main groups' f functions, with diffuse functions on N, chalcogens and halogens. Every structure, vibration and energy here is from DFT or beyond. ", "energies": "Final energies are single points by PySCF, in the def2-TZVPD basis with density fitting, in SMD's continuum of water at 25 °C, with SMD18's radii for Br and I and at least 2 Å for each metal. Elements past Kr have def2's scalar-relativistic core potentials, and there is no other relativity, no spin–orbit coupling and no counterpoise correction. The second continuum is C-PCM, with 1.2 times the van der Waals radii (1.32 Å for H, and at least 2.4 Å for metals) and no surface tensions. The values in a vacuum are on the same structures. There most ions with two or more negative charges don't bind their last electrons, which only the basis holds in. CCSD(T) is a composite estimate of its basis limit in a vacuum, with ωB97M-V's solvation energy added: Hartree–Fock in quadruple zeta, MP2's correlation extrapolated from triple and quadruple zeta (both by PySCF), and Psi4's DLPNO-CCSD(T) less its local MP2 in triple zeta, with its normal cut-offs, but for a tight one on pairs and looser ones on triples. The bases are jun-cc-pV(n+d)Z for H, B to F and Al to Cl, cc-pwCVnZ for the d block, and aug-cc-pwCVnZ less its highest diffuse shell for the heavier p block, with core potentials from Cu on. The d block's outer cores and the heavier p block's d shells are correlated, and other cores are frozen. On 14 small reactions of ours, the local approximation was 0.014 eV (0.6% of their mean size) from canonical CCSD(T) on average, and at most 0.04 eV (3%), and bound every complex a little too weakly.", "charges_and_bond_orders": "Charges, Wiberg's bond orders (both in intrinsic atomic orbitals) and frontier levels are ωB97M-V's in SMD. Atoms are numbered by their lines in that point's own structure, and angles are in degrees.", "free_energies": "A free energy adds to each method's energy the zero-point and thermal terms of a rigid rotor and harmonic oscillator, with Grimme's free-rotor entropy for soft modes, at 1 mol/L. Each state is the lowest arrangement that was found for it, with no symmetry number or entropy of conformers, so values are for one bond. Changes of conformer and of hydrogen bonds, the moves of protons away from an intermediate's centre or within the reactants' and products' complexes, and a metal's uptake of water are all taken to be fast.", "barriers_and_rates": "The barrier is the largest rise in free energy along the path, from the separate reactants, their complex, or any intermediate that is reached before that rise's top. B3LYP-D4, with estimated thermal terms, judges which minima off the path are so reached. But where such a minimum seemed deep enough to raise the barrier, and its way in lay within about 30 kJ/mol of that top, ωB97M-V at 25 °C settles it for all methods. Every method's barrier is along the path that is lowest by ωB97M-V, which needn't be its own lowest. Rates are Eyring's, with no tunnelling or recrossing. The continuum is that of pure water at 25 °C at every temperature, which is a rough stand-in for a hot or concentrated bath, and its own entropy is counted in the energy. Bringing molecules together costs a gas's entropy here, so a barrier from the separate reactants probably grows too fast with temperature, by roughly 15 kJ/mol in 100 K, and these rates give no reliable activation energy."}, "known_errors": "These calculations missed their check against measurements, in every method. On 31 measured rates of molecules in water, ωB97M-V's barriers are 13 kJ/mol (17%) off on average, which is over a hundredfold in rate. It orders 49 of 53 clearly different pairs of molecules' rates rightly, but its differences are about as far off as the measured ones are large. Against 19 etch rates of Si, Ge and their compounds, each taken as one site's barrier, it's 27 kJ/mol (30%) off, and orders only 16 of 21 clear pairs rightly, so it doesn't predict selectivities. Its 22 activation energies are 30 kJ/mol (51%) too low on average. No molecule tested an oxidation, fluoride's attack on Si, or any bond of Si or Ge but Si–O, and nothing tested HfO₂, ZrO₂, a low-k film or any III–V compound but AlN. For metals, ωB97M-V's barriers are 15 kJ/mol (29%) too low on average for eight exchanges on dissolved Al and Ga. Against nine etch rates of metals' oxides they are 44 (54%) too low, and order only 8 of 14 clear pairs rightly. In our own tests, three new searches in place of the one, with an earlier and less thorough way of following them up, moved 102 barriers by 4 kJ/mol (6%) on average, 13 of them by over 10, and by at most 26. Converging and vibrating the structures again in a triple-zeta basis on every atom moved 21 smaller cases' barriers by 1.2 kJ/mol (1.4%) on average, and by at most 4. The forces leave out the grid's response. Adding it, on a finer grid, moved 34 structures' free energies by 0.3 kJ/mol on average (0.4% of a typical barrier), and by at most 3.", "separate_reactants": {"about": "The zero of every level is the cluster alone at 1 mol/L, and the etchant together with its waters at 1 mol/L, each in the continuum. Its metal has taken up no more water there, so the other levels include any that it then binds. The etchant's waters are arranged as in a further search, for forms with fewer hydrogen bonds, whose softer vibrations lower the free energy. ", "cluster": {"centre": "Hf6", "centre's_charge": 1.86, "centre's_neighbours": [{"atoms": "Hf6–O5", "group": "O(Hf), which leaves", "length_ang": 1.968, "bond_order": 0.92, "charge": -0.86, "hydrogen_bonds_accepted": 0}, {"atoms": "Hf6–O7", "group": "OH", "length_ang": 1.984, "bond_order": 0.88, "charge": -0.87, "hydrogen_bonds_accepted": 0, "angle_from_the_leaving_atom": 113}, {"atoms": "Hf6–O8", "group": "OH", "length_ang": 2.009, "bond_order": 0.8, "charge": -0.87, "hydrogen_bonds_accepted": 1, "angle_from_the_leaving_atom": 103}, {"atoms": "Hf6–O9", "group": "OH", "length_ang": 1.998, "bond_order": 0.85, "charge": -0.88, "hydrogen_bonds_accepted": 0, "angle_from_the_leaving_atom": 109}], "highest_filled_eV": -10.87, "lowest_empty_eV": 0.514}, "etchant_with_its_waters": {"molecules": "HF₂⁻ + 4 H₂O", "highest_filled_eV": -11.241, "imaginary_modes_counted_as_real_per_cm": ["29i", "7i"]}}, "mechanism": "binding first: the metal takes a new group, beside its waters or in place of one, and the bond breaks afterwards", "lowest_path_found": [{"point": "the reactants' complex", "molecules": "Hf₂H₁₅O₁₁⁺ + 2 F⁻", "free_energy_at_25_C_kJ_per_mol": {"ωB97M-V": -114.6, "PBE0-D3(BJ)": -85.4, "r²SCAN-D4": -111.6, "LC-ωPBE-D3(BJ)": -109.7, "ωB97M-V in C-PCM": -165.6}, "energy_without_thermal_terms_by_ωB97M-V_kJ_per_mol": -217.0, "centre": "Hf6", "centre's_charge": 1.72, "centre's_neighbours": [{"atoms": "Hf6–O5", "group": "OH(Hf), which leaves", "length_ang": 2.197, "bond_order": 0.44, "charge": -0.82, "hydrogen_bonds_accepted": 0}, {"atoms": "Hf6–O7", "group": "OH₂", "length_ang": 2.253, "bond_order": 0.37, "charge": -0.75, "hydrogen_bonds_accepted": 0, "angle_from_the_leaving_atom": 81}, {"atoms": "Hf6–O8", "group": "OH₂", "length_ang": 2.295, "bond_order": 0.34, "charge": -0.75, "hydrogen_bonds_accepted": 0, "angle_from_the_leaving_atom": 84}, {"atoms": "Hf6–O9", "group": "OH", "length_ang": 2.022, "bond_order": 0.81, "charge": -0.89, "hydrogen_bonds_accepted": 0, "angle_from_the_leaving_atom": 89}, {"atoms": "Hf6–O12", "group": "OH", "length_ang": 2.013, "bond_order": 0.84, "charge": -0.87, "hydrogen_bonds_accepted": 0, "angle_from_the_leaving_atom": 93}, {"atoms": "Hf6–O14", "group": "OH", "length_ang": 2.027, "bond_order": 0.81, "charge": -0.89, "hydrogen_bonds_accepted": 0, "angle_from_the_leaving_atom": 166}], "imaginary_modes_counted_as_real_per_cm": ["28i"]}, {"point": "saddle 1", "what": "Between the two ends of its descents, Hf6–F10 forms.", "unstable_mode_per_cm": "112i", "that_mode_mostly_changes": ["Hf6–F10"], "free_energy_at_25_C_kJ_per_mol": {"ωB97M-V": -74.4, "PBE0-D3(BJ)": -43.5, "r²SCAN-D4": -72.7, "LC-ωPBE-D3(BJ)": -66.9, "ωB97M-V in C-PCM": -124.5}, "energy_without_thermal_terms_by_ωB97M-V_kJ_per_mol": -187.1, "centre": "Hf6", "centre's_charge": 1.74, "centre's_neighbours": [{"atoms": "Hf6–O5", "group": "OH(Hf), which leaves", "length_ang": 2.147, "bond_order": 0.49, "charge": -0.81, "hydrogen_bonds_accepted": 0}, {"atoms": "Hf6–O7", "group": "OH", "length_ang": 2.05, "bond_order": 0.74, "charge": -0.86, "hydrogen_bonds_accepted": 1, "angle_from_the_leaving_atom": 92}, {"atoms": "Hf6–O8", "group": "OH₂", "length_ang": 2.296, "bond_order": 0.34, "charge": -0.76, "hydrogen_bonds_accepted": 0, "angle_from_the_leaving_atom": 81}, {"atoms": "Hf6–O9", "group": "OH", "length_ang": 2.012, "bond_order": 0.84, "charge": -0.86, "hydrogen_bonds_accepted": 0, "angle_from_the_leaving_atom": 154}, {"atoms": "Hf6–F10", "group": "F", "length_ang": 2.884, "bond_order": 0.1, "charge": -0.74, "hydrogen_bonds_accepted": 2, "angle_from_the_leaving_atom": 72}, {"atoms": "Hf6–O12", "group": "OH", "length_ang": 2.048, "bond_order": 0.74, "charge": -0.83, "hydrogen_bonds_accepted": 1, "angle_from_the_leaving_atom": 101}, {"atoms": "Hf6–O13", "group": "OH₂", "length_ang": 2.331, "bond_order": 0.31, "charge": -0.74, "hydrogen_bonds_accepted": 0, "angle_from_the_leaving_atom": 81}]}, {"point": "intermediate 1", "what": "an intermediate with the bond whole, and a new group other than water on the metal", "molecules": "Hf₂H₁₃O₁₀F + F⁻ + H₂O", "free_energy_at_25_C_kJ_per_mol": {"ωB97M-V": -144.7, "PBE0-D3(BJ)": -116.4, "r²SCAN-D4": -140.0, "LC-ωPBE-D3(BJ)": -140.9, "ωB97M-V in C-PCM": -201.0}, "energy_without_thermal_terms_by_ωB97M-V_kJ_per_mol": -240.5, "centre": "Hf6", "centre's_charge": 1.78, "centre's_neighbours": [{"atoms": "Hf6–O5", "group": "OH(Hf), which leaves", "length_ang": 2.146, "bond_order": 0.5, "charge": -0.82, "hydrogen_bonds_accepted": 0}, {"atoms": "Hf6–O7", "group": "OH", "length_ang": 2.0, "bond_order": 0.86, "charge": -0.86, "hydrogen_bonds_accepted": 0, "angle_from_the_leaving_atom": 93}, {"atoms": "Hf6–O8", "group": "OH", "length_ang": 2.04, "bond_order": 0.74, "charge": -0.83, "hydrogen_bonds_accepted": 1, "angle_from_the_leaving_atom": 88}, {"atoms": "Hf6–O9", "group": "OH₂", "length_ang": 2.226, "bond_order": 0.4, "charge": -0.76, "hydrogen_bonds_accepted": 0, "angle_from_the_leaving_atom": 83}, {"atoms": "Hf6–F11", "group": "F", "length_ang": 2.008, "bond_order": 0.66, "charge": -0.59, "hydrogen_bonds_accepted": 0, "angle_from_the_leaving_atom": 169}, {"atoms": "Hf6–O13", "group": "OH₂", "length_ang": 2.273, "bond_order": 0.36, "charge": -0.73, "hydrogen_bonds_accepted": 0, "angle_from_the_leaving_atom": 88}]}, {"point": "saddle 2", "what": "Between the two ends of its descents, Hf6–F11 forms.", "unstable_mode_per_cm": "100i", "that_mode_mostly_changes": ["Hf6–F11"], "free_energy_at_25_C_kJ_per_mol": {"ωB97M-V": -107.3, "PBE0-D3(BJ)": -75.7, "r²SCAN-D4": -104.0, "LC-ωPBE-D3(BJ)": -100.8, "ωB97M-V in C-PCM": -166.7}, "energy_without_thermal_terms_by_ωB97M-V_kJ_per_mol": -206.9, "centre": "Hf6", "centre's_charge": 1.74, "centre's_neighbours": [{"atoms": "Hf6–O5", "group": "OH(Hf), which leaves", "length_ang": 2.204, "bond_order": 0.44, "charge": -0.83, "hydrogen_bonds_accepted": 0}, {"atoms": "Hf6–O7", "group": "OH", "length_ang": 2.037, "bond_order": 0.77, "charge": -0.92, "hydrogen_bonds_accepted": 0, "angle_from_the_leaving_atom": 120}, {"atoms": "Hf6–O8", "group": "OH", "length_ang": 2.109, "bond_order": 0.58, "charge": -0.87, "hydrogen_bonds_accepted": 1, "angle_from_the_leaving_atom": 81}, {"atoms": "Hf6–O9", "group": "OH", "length_ang": 2.046, "bond_order": 0.77, "charge": -0.9, "hydrogen_bonds_accepted": 0, "angle_from_the_leaving_atom": 151}, {"atoms": "Hf6–F10", "group": "F", "length_ang": 2.036, "bond_order": 0.59, "charge": -0.63, "hydrogen_bonds_accepted": 0, "angle_from_the_leaving_atom": 86}, {"atoms": "Hf6–F11", "group": "F", "length_ang": 2.928, "bond_order": 0.09, "charge": -0.71, "hydrogen_bonds_accepted": 3, "angle_from_the_leaving_atom": 58}, {"atoms": "Hf6–O12", "group": "OH₂", "length_ang": 2.315, "bond_order": 0.32, "charge": -0.72, "hydrogen_bonds_accepted": 0, "angle_from_the_leaving_atom": 77}]}, {"point": "intermediate 2", "what": "an intermediate with the bond whole, and a new group other than water on the metal", "molecules": "Hf₂H₁₁O₉F₂⁻ + 2 H₂O", "free_energy_at_25_C_kJ_per_mol": {"ωB97M-V": -177.9, "PBE0-D3(BJ)": -144.1, "r²SCAN-D4": -170.5, "LC-ωPBE-D3(BJ)": -172.7, "ωB97M-V in C-PCM": -237.4}, "energy_without_thermal_terms_by_ωB97M-V_kJ_per_mol": -277.4, "centre": "Hf6", "centre's_charge": 1.79, "centre's_neighbours": [{"atoms": "Hf6–O5", "group": "OH(Hf), which leaves", "length_ang": 2.139, "bond_order": 0.51, "charge": -0.83, "hydrogen_bonds_accepted": 0}, {"atoms": "Hf6–O7", "group": "OH₂", "length_ang": 2.277, "bond_order": 0.35, "charge": -0.74, "hydrogen_bonds_accepted": 0, "angle_from_the_leaving_atom": 81}, {"atoms": "Hf6–O8", "group": "OH", "length_ang": 2.106, "bond_order": 0.57, "charge": -0.85, "hydrogen_bonds_accepted": 2, "angle_from_the_leaving_atom": 86}, {"atoms": "Hf6–F10", "group": "F", "length_ang": 2.024, "bond_order": 0.63, "charge": -0.61, "hydrogen_bonds_accepted": 0, "angle_from_the_leaving_atom": 92}, {"atoms": "Hf6–F11", "group": "F", "length_ang": 2.015, "bond_order": 0.64, "charge": -0.6, "hydrogen_bonds_accepted": 0, "angle_from_the_leaving_atom": 165}, {"atoms": "Hf6–O12", "group": "OH", "length_ang": 2.019, "bond_order": 0.82, "charge": -0.88, "hydrogen_bonds_accepted": 0, "angle_from_the_leaving_atom": 95}]}, {"point": "saddle 3", "what": "Between the two ends of its descents, Hf6–O5 breaks.", "unstable_mode_per_cm": "101i", "that_mode_mostly_changes": ["O5–Hf6"], "free_energy_at_25_C_kJ_per_mol": {"ωB97M-V": -122.2, "PBE0-D3(BJ)": -89.5, "r²SCAN-D4": -120.6, "LC-ωPBE-D3(BJ)": -114.4, "ωB97M-V in C-PCM": -188.0}, "energy_without_thermal_terms_by_ωB97M-V_kJ_per_mol": -224.5, "centre": "Hf6", "centre's_charge": 1.79, "centre's_neighbours": [{"atoms": "Hf6–O5", "group": "OH(Hf), which leaves", "length_ang": 2.94, "bond_order": 0.11, "charge": -0.85, "hydrogen_bonds_accepted": 1}, {"atoms": "Hf6–O7", "group": "OH", "length_ang": 2.077, "bond_order": 0.63, "charge": -0.86, "hydrogen_bonds_accepted": 1, "angle_from_the_leaving_atom": 86}, {"atoms": "Hf6–O8", "group": "OH", "length_ang": 2.028, "bond_order": 0.81, "charge": -0.89, "hydrogen_bonds_accepted": 0, "angle_from_the_leaving_atom": 135}, {"atoms": "Hf6–O9", "group": "OH₂", "length_ang": 2.267, "bond_order": 0.36, "charge": -0.73, "hydrogen_bonds_accepted": 0, "angle_from_the_leaving_atom": 66}, {"atoms": "Hf6–F10", "group": "F", "length_ang": 2.017, "bond_order": 0.62, "charge": -0.61, "hydrogen_bonds_accepted": 0, "angle_from_the_leaving_atom": 72}, {"atoms": "Hf6–F11", "group": "F", "length_ang": 2.013, "bond_order": 0.65, "charge": -0.6, "hydrogen_bonds_accepted": 0, "angle_from_the_leaving_atom": 140}, {"atoms": "Hf6–O15", "group": "OH₂", "length_ang": 2.282, "bond_order": 0.35, "charge": -0.76, "hydrogen_bonds_accepted": 0, "angle_from_the_leaving_atom": 56}], "other_imaginary_modes_counted_as_real_per_cm": ["32i"]}, {"point": "the products' complex", "molecules": "HfH₈O₆ + HfH₅O₄F₂⁻ + H₂O", "free_energy_at_25_C_kJ_per_mol": {"ωB97M-V": -161.9, "PBE0-D3(BJ)": -132.5, "r²SCAN-D4": -159.4, "LC-ωPBE-D3(BJ)": -158.4, "ωB97M-V in C-PCM": -233.6}, "energy_without_thermal_terms_by_ωB97M-V_kJ_per_mol": -251.0, "centre": "Hf6", "centre's_charge": 1.76, "centre's_neighbours": [{"atoms": "Hf6–O5", "group": "OH₂(Hf), which leaves", "length_ang": 4.079, "bond_order": 0, "charge": -0.73, "hydrogen_bonds_accepted": 0}, {"atoms": "Hf6–O7", "group": "OH₂", "length_ang": 2.259, "bond_order": 0.37, "charge": -0.73, "hydrogen_bonds_accepted": 0}, {"atoms": "Hf6–O8", "group": "OH", "length_ang": 2.101, "bond_order": 0.6, "charge": -0.87, "hydrogen_bonds_accepted": 1}, {"atoms": "Hf6–O9", "group": "OH", "length_ang": 2.097, "bond_order": 0.61, "charge": -0.87, "hydrogen_bonds_accepted": 1}, {"atoms": "Hf6–F10", "group": "F", "length_ang": 2.034, "bond_order": 0.59, "charge": -0.63, "hydrogen_bonds_accepted": 0}, {"atoms": "Hf6–F11", "group": "F", "length_ang": 2.031, "bond_order": 0.61, "charge": -0.62, "hydrogen_bonds_accepted": 0}, {"atoms": "Hf6–O14", "group": "OH", "length_ang": 2.028, "bond_order": 0.8, "charge": -0.89, "hydrogen_bonds_accepted": 0}]}], "barrier": {"at_25_C_kJ_per_mol": {"ωB97M-V": 55.6, "PBE0-D3(BJ)": 54.7, "r²SCAN-D4": 49.9, "LC-ωPBE-D3(BJ)": 58.3, "ωB97M-V in C-PCM": 49.4}, "range_over_the_methods_kJ_per_mol": 8.9, "that_range_as_percent_of_ωB97M-V's_barrier": 16, "by_ωB97M-V_it_runs": "from intermediate 2 to saddle 3", "its_parts_by_ωB97M-V_kJ_per_mol": {"energy_in_a_vacuum": 32.2, "the_continuum": 20.8, "zero_point_energy": -1.6, "thermal_enthalpy": -3.7, "minus_T_times_entropy": 8.0}, "the_same_rise_by_the_structures'_B3LYP-D4_kJ_per_mol": 58.4}, "rates": [{"celsius": 25, "barrier_by_ωB97M-V_kJ_per_mol": 55.6, "log10_of_the_rate_per_second_with_1_mol_per_L_of_etchant": {"ωB97M-V": 3.0, "PBE0-D3(BJ)": 3.2, "r²SCAN-D4": 4.1, "LC-ωPBE-D3(BJ)": 2.6, "ωB97M-V in C-PCM": 4.1}}, {"celsius": 80, "barrier_by_ωB97M-V_kJ_per_mol": 56.9, "log10_of_the_rate_per_second_with_1_mol_per_L_of_etchant": {"ωB97M-V": 4.5, "PBE0-D3(BJ)": 4.6, "r²SCAN-D4": 5.3, "LC-ωPBE-D3(BJ)": 4.1, "ωB97M-V in C-PCM": 5.4}}], "another_path": {"mechanism": "binding first: the metal takes a new group, beside its waters or in place of one, and the bond breaks afterwards", "points": ["the reactants' complex", {"point": "saddle 4", "what": "Between the two ends of its descents, Hf6–F11 forms.", "unstable_mode_per_cm": "116i", "that_mode_mostly_changes": ["Hf6–F11"], "free_energy_at_25_C_kJ_per_mol": {"ωB97M-V": -69.2, "PBE0-D3(BJ)": -37.4, "r²SCAN-D4": -66.9, "LC-ωPBE-D3(BJ)": -59.0, "ωB97M-V in C-PCM": -121.0}, "energy_without_thermal_terms_by_ωB97M-V_kJ_per_mol": -166.9, "centre": "Hf6", "centre's_charge": 1.69, "centre's_neighbours": [{"atoms": "Hf6–O5", "group": "O(Hf), which leaves", "length_ang": 1.955, "bond_order": 0.95, "charge": -0.85, "hydrogen_bonds_accepted": 0}, {"atoms": "Hf6–O1", "group": "OH₂", "length_ang": 2.362, "bond_order": 0.29, "charge": -0.73, "hydrogen_bonds_accepted": 0, "angle_from_the_leaving_atom": 88}, {"atoms": "Hf6–O8", "group": "OH₂", "length_ang": 2.262, "bond_order": 0.36, "charge": -0.75, "hydrogen_bonds_accepted": 0, "angle_from_the_leaving_atom": 96}, {"atoms": "Hf6–O9", "group": "OH", "length_ang": 2.035, "bond_order": 0.78, "charge": -0.91, "hydrogen_bonds_accepted": 0, "angle_from_the_leaving_atom": 103}, {"atoms": "Hf6–F11", "group": "F", "length_ang": 2.777, "bond_order": 0.12, "charge": -0.69, "hydrogen_bonds_accepted": 2, "angle_from_the_leaving_atom": 79}, {"atoms": "Hf6–O13", "group": "OH₂", "length_ang": 2.361, "bond_order": 0.27, "charge": -0.71, "hydrogen_bonds_accepted": 0, "angle_from_the_leaving_atom": 166}, {"atoms": "Hf6–O15", "group": "OH", "length_ang": 2.02, "bond_order": 0.84, "charge": -0.87, "hydrogen_bonds_accepted": 0, "angle_from_the_leaving_atom": 101}]}, {"point": "intermediate 3", "what": "an intermediate with the bond whole, and a new group other than water on the metal", "molecules": "Hf₂H₁₃O₁₀F + F⁻ + H₂O", "free_energy_at_25_C_kJ_per_mol": {"ωB97M-V": -127.6, "PBE0-D3(BJ)": -99.9, "r²SCAN-D4": -124.8, "LC-ωPBE-D3(BJ)": -120.6, "ωB97M-V in C-PCM": -181.7}, "energy_without_thermal_terms_by_ωB97M-V_kJ_per_mol": -235.0, "centre": "Hf6", "centre's_charge": 1.72, "centre's_neighbours": [{"atoms": "Hf6–O5", "group": "O(Hf), which leaves", "length_ang": 2.008, "bond_order": 0.81, "charge": -0.87, "hydrogen_bonds_accepted": 0}, {"atoms": "Hf6–O7", "group": "OH", "length_ang": 2.063, "bond_order": 0.7, "charge": -0.84, "hydrogen_bonds_accepted": 1, "angle_from_the_leaving_atom": 91}, {"atoms": "Hf6–O8", "group": "OH", "length_ang": 2.031, "bond_order": 0.8, "charge": -0.89, "hydrogen_bonds_accepted": 0, "angle_from_the_leaving_atom": 98}, {"atoms": "Hf6–O9", "group": "OH₂", "length_ang": 2.291, "bond_order": 0.34, "charge": -0.74, "hydrogen_bonds_accepted": 0, "angle_from_the_leaving_atom": 91}, {"atoms": "Hf6–F11", "group": "F", "length_ang": 2.045, "bond_order": 0.58, "charge": -0.63, "hydrogen_bonds_accepted": 0, "angle_from_the_leaving_atom": 170}, {"atoms": "Hf6–O13", "group": "OH₂", "length_ang": 2.288, "bond_order": 0.34, "charge": -0.76, "hydrogen_bonds_accepted": 0, "angle_from_the_leaving_atom": 87}]}, {"point": "saddle 5", "what": "Between the two ends of its descents, Hf6–F10 forms.", "unstable_mode_per_cm": "122i", "that_mode_mostly_changes": ["Hf6–F10"], "free_energy_at_25_C_kJ_per_mol": {"ωB97M-V": -94.5, "PBE0-D3(BJ)": -64.4, "r²SCAN-D4": -92.8, "LC-ωPBE-D3(BJ)": -86.5, "ωB97M-V in C-PCM": -159.3}, "energy_without_thermal_terms_by_ωB97M-V_kJ_per_mol": -205.0, "centre": "Hf6", "centre's_charge": 1.74, "centre's_neighbours": [{"atoms": "Hf6–O5", "group": "O(Hf), which leaves", "length_ang": 1.984, "bond_order": 0.85, "charge": -0.89, "hydrogen_bonds_accepted": 0}, {"atoms": "Hf6–O7", "group": "OH", "length_ang": 2.078, "bond_order": 0.66, "charge": -0.85, "hydrogen_bonds_accepted": 1, "angle_from_the_leaving_atom": 99}, {"atoms": "Hf6–O8", "group": "OH", "length_ang": 2.071, "bond_order": 0.69, "charge": -0.85, "hydrogen_bonds_accepted": 1, "angle_from_the_leaving_atom": 94}, {"atoms": "Hf6–O9", "group": "OH₂", "length_ang": 2.338, "bond_order": 0.3, "charge": -0.74, "hydrogen_bonds_accepted": 0, "angle_from_the_leaving_atom": 86}, {"atoms": "Hf6–F10", "group": "F", "length_ang": 2.849, "bond_order": 0.11, "charge": -0.74, "hydrogen_bonds_accepted": 2, "angle_from_the_leaving_atom": 82}, {"atoms": "Hf6–F11", "group": "F", "length_ang": 2.038, "bond_order": 0.6, "charge": -0.62, "hydrogen_bonds_accepted": 0, "angle_from_the_leaving_atom": 158}, {"atoms": "Hf6–O13", "group": "OH₂", "length_ang": 2.293, "bond_order": 0.33, "charge": -0.75, "hydrogen_bonds_accepted": 0, "angle_from_the_leaving_atom": 87}]}, {"point": "intermediate 4", "what": "an intermediate with the bond whole, and a new group other than water on the metal", "molecules": "Hf₂H₁₁O₉F₂⁻ + 2 H₂O", "free_energy_at_25_C_kJ_per_mol": {"ωB97M-V": -158.9, "PBE0-D3(BJ)": -126.2, "r²SCAN-D4": -154.3, "LC-ωPBE-D3(BJ)": -150.4, "ωB97M-V in C-PCM": -219.4}, "energy_without_thermal_terms_by_ωB97M-V_kJ_per_mol": -266.7, "centre": "Hf6", "centre's_charge": 1.72, "centre's_neighbours": [{"atoms": "Hf6–O5", "group": "O(Hf), which leaves", "length_ang": 2.011, "bond_order": 0.8, "charge": -0.9, "hydrogen_bonds_accepted": 0}, {"atoms": "Hf6–O7", "group": "OH", "length_ang": 2.134, "bond_order": 0.54, "charge": -0.85, "hydrogen_bonds_accepted": 2, "angle_from_the_leaving_atom": 84}, {"atoms": "Hf6–O8", "group": "OH₂", "length_ang": 2.295, "bond_order": 0.33, "charge": -0.72, "hydrogen_bonds_accepted": 0, "angle_from_the_leaving_atom": 84}, {"atoms": "Hf6–O9", "group": "OH", "length_ang": 2.069, "bond_order": 0.7, "charge": -0.94, "hydrogen_bonds_accepted": 0, "angle_from_the_leaving_atom": 165}, {"atoms": "Hf6–F10", "group": "F", "length_ang": 2.006, "bond_order": 0.66, "charge": -0.59, "hydrogen_bonds_accepted": 0, "angle_from_the_leaving_atom": 100}, {"atoms": "Hf6–F11", "group": "F", "length_ang": 2.061, "bond_order": 0.55, "charge": -0.61, "hydrogen_bonds_accepted": 1, "angle_from_the_leaving_atom": 92}]}, {"point": "saddle 6", "what": "Between the two ends of its descents, H22 moves from O14 to O5 and H26 moves from O13 to O14.", "unstable_mode_per_cm": "572i", "that_mode_mostly_changes": ["O14–H22", "O5–H22", "O14–H26"], "free_energy_at_25_C_kJ_per_mol": {"ωB97M-V": -138.0, "PBE0-D3(BJ)": -114.7, "r²SCAN-D4": -143.8, "LC-ωPBE-D3(BJ)": -137.3, "ωB97M-V in C-PCM": -198.7}, "energy_without_thermal_terms_by_ωB97M-V_kJ_per_mol": -225.6, "centre": "Hf6", "centre's_charge": 1.78, "centre's_neighbours": [{"atoms": "Hf6–O5", "group": "OH(Hf), which leaves", "length_ang": 2.08, "bond_order": 0.61, "charge": -0.85, "hydrogen_bonds_accepted": 0}, {"atoms": "Hf6–O7", "group": "OH", "length_ang": 2.113, "bond_order": 0.59, "charge": -0.87, "hydrogen_bonds_accepted": 1, "angle_from_the_leaving_atom": 87}, {"atoms": "Hf6–O8", "group": "OH₂", "length_ang": 2.282, "bond_order": 0.34, "charge": -0.73, "hydrogen_bonds_accepted": 0, "angle_from_the_leaving_atom": 88}, {"atoms": "Hf6–F10", "group": "F", "length_ang": 2.0, "bond_order": 0.67, "charge": -0.59, "hydrogen_bonds_accepted": 0, "angle_from_the_leaving_atom": 95}, {"atoms": "Hf6–F11", "group": "F", "length_ang": 2.026, "bond_order": 0.63, "charge": -0.61, "hydrogen_bonds_accepted": 0, "angle_from_the_leaving_atom": 170}, {"atoms": "Hf6–O12", "group": "OH", "length_ang": 2.07, "bond_order": 0.68, "charge": -0.89, "hydrogen_bonds_accepted": 1, "angle_from_the_leaving_atom": 90}], "other_changing_bonds": [{"atoms": "O5–H22", "length_ang": 1.121, "bond_order": 0.5}, {"atoms": "O13–H26", "length_ang": 1.089, "bond_order": 0.55}, {"atoms": "O14–H22", "length_ang": 1.335, "bond_order": 0.33}, {"atoms": "O14–H26", "length_ang": 1.382, "bond_order": 0.29}]}, "intermediate 2", "saddle 3", "the products' complex"], "barrier_at_25_C_kJ_per_mol": {"ωB97M-V": 55.6, "PBE0-D3(BJ)": 54.7, "r²SCAN-D4": 49.9, "LC-ωPBE-D3(BJ)": 58.3, "ωB97M-V in C-PCM": 49.4}}, "net_reaction": {"about": "That bond's reaction with the neutral reagent, between separate molecules in the continuum with no explicit water, each at 1 mol/L but for water, which is pure. Against eight measured equilibria, ωB97M-V's net reactions are 28 kJ/mol (109%) too favourable for the four in which HF replaces a borate's OH, and 6 (47%) off on average for the rest. Against the NBS tables (Wagman et al., J. Phys. Chem. Ref. Data 11, Suppl. 2, 1982), ωB97M-V in SMD hydrates a lone HF 14 kJ/mol (43%) too weakly, and a water 4 kJ/mol (16%) too strongly, which by itself makes the side with HF too high.", "smiles": "F + [OH][Hf]([OH])([OH])[O][Hf]([OH])([OH])[OH] >> [OH][Hf]([OH])([OH])[F] + [OH][Hf]([OH])([OH])[OH]", "free_energy_at_25_C_kJ_per_mol": {"ωB97M-V": -49.7, "PBE0-D3(BJ)": -47.3, "r²SCAN-D4": -50.1, "LC-ωPBE-D3(BJ)": -52.9, "CCSD(T)": -40.8, "ωB97M-V in C-PCM": -46.7}, "energy_without_thermal_terms_by_ωB97M-V_kJ_per_mol": -29.5}, "other_saddles_or_held_points": {"about": "These are the structures' own B3LYP-D4 energies, with no thermal terms, above the reactants' complex. None is on the paths above.", "list": [{"between": ["the products' complex", "intermediate 1"], "is_a_saddle": true, "energy_kJ_per_mol": 67.7, "changing_bonds_ang": ["O–Hf 3.24"]}]}, "starts_in_the_search": 9121, "series": ["M(OH)₃–OM(OH)₃, in which what changes is the element M", "Hf(OH)₃ bound to a metal through O, in which what changes is the group that leaves", "Hf(OH)₃–OHf(OH)₃ with each etchant"], "structures_ang": {"the separate cluster": ["O -1.800 1.002 2.934", "Hf -0.548 -0.175 1.911", "O -1.511 -1.560 0.855", "O 0.728 -0.978 3.224", "O 0.408 0.819 0.498", "Hf 0.603 0.547 -1.441", "O 2.437 0.015 -1.981", "O -0.698 -0.933 -1.832", "O 0.066 2.229 -2.377", "H -2.575 1.449 2.565", "H -1.360 -1.530 -0.115", "H 1.362 -1.684 3.034", "H 3.184 -0.222 -1.414", "H -0.691 -1.492 -2.621", "H 0.396 2.512 -3.241"], "the reactants' complex": ["O 1.062 -0.594 2.589", "Hf 0.151 1.279 1.627", "O 1.403 2.427 2.702", "O 1.907 0.818 0.233", "O -0.897 -0.328 0.610", "Hf -1.462 -1.052 -1.386", "O -0.763 1.018 -1.938", "O 0.777 -1.521 -1.569", "O -1.648 -2.915 -0.624", "F 1.724 0.795 -2.338", "F 2.124 -1.763 0.637", "O -3.374 -0.453 -1.194", "O -0.533 2.571 0.203", "O -1.588 -1.450 -3.369", "O -1.314 1.413 3.004", "H 1.506 -1.186 1.887", "H 2.364 2.517 2.671", "H 1.836 0.933 -0.762", "H 0.206 1.011 -2.223", "H 1.259 -1.706 -0.710", "H -1.015 -2.039 -3.877", "H -0.915 -3.496 -0.378", "H 1.722 -0.433 3.281", "H 2.177 -0.132 0.343", "H -0.771 1.667 -1.174", "H -0.072 3.394 -0.011", "H -1.155 -1.015 1.245", "H 1.260 -0.744 -1.964", "H -3.773 -0.053 -0.410", "H -2.198 1.035 2.896"], "saddle 1": ["O 1.161 3.292 0.702", "Hf 0.984 1.399 1.381", "O 1.599 1.868 3.247", "O -1.215 1.778 1.925", "O -0.087 0.684 -0.395", "Hf 0.064 -1.237 -1.342", "O 2.070 -0.997 -1.692", "O -1.946 -1.518 -0.269", "O -0.515 -2.667 -2.633", "F -2.379 0.002 -2.241", "F -2.210 -0.520 2.090", "O 0.685 -2.405 0.222", "O -0.145 0.090 -3.247", "O 0.387 -0.667 2.223", "O 2.622 0.530 0.625", "H 1.232 3.542 -0.229", "H 1.546 1.320 4.041", "H -1.738 0.909 2.014", "H -0.603 -0.722 2.320", "H 2.339 -0.540 -2.502", "H 0.589 -1.380 1.550", "H -0.939 -2.553 -3.493", "H -0.931 1.129 -0.568", "H 1.588 -2.752 0.212", "H -1.131 0.244 -3.061", "H 0.289 0.955 -3.174", "H -2.064 -1.128 0.651", "H -2.456 -0.940 -0.897", "H -1.360 2.282 2.741", "H 2.565 0.001 -0.201"], "intermediate 1": ["O -0.694 1.750 0.903", "Hf 1.167 0.915 1.424", "O 1.883 2.160 -0.400", "O 0.330 -0.193 2.921", "O 0.651 -0.539 -0.173", "Hf -0.360 -0.515 -2.065", "O 0.908 -1.832 -2.878", "O 0.592 1.241 -2.477", "O -1.966 0.461 -0.872", "F -3.190 -1.489 0.266", "F -1.614 -0.374 -3.627", "O 1.780 2.478 2.566", "O -1.544 -2.330 -1.380", "O 3.010 0.013 1.405", "O -2.209 -1.331 2.754", "H -0.803 2.710 0.867", "H 1.426 1.865 -1.252", "H 0.860 -0.829 3.421", "H 0.942 -2.797 -2.865", "H 0.327 1.867 -3.166", "H -2.552 -0.191 -0.387", "H 1.213 -1.324 -0.084", "H -1.037 -3.100 -1.078", "H 2.304 3.231 2.263", "H -2.245 -2.115 -0.663", "H -1.316 -0.914 2.735", "H 3.340 -0.605 0.739", "H 2.836 2.119 -0.572", "H -1.517 1.037 -0.144", "H -2.520 -1.370 1.819"], "saddle 2": ["O 1.380 0.796 -1.434", "Hf -0.769 0.176 -1.919", "O -2.723 -0.247 -2.210", "O -0.533 1.158 -3.655", "O -0.775 -0.420 0.127", "Hf 0.468 -1.388 1.670", "O 0.525 -0.604 3.549", "O 1.881 -0.027 0.897", "O 1.875 -2.768 2.220", "F -1.169 -2.529 2.071", "F -1.505 0.677 2.316", "O 0.731 -2.762 -0.174", "O -1.224 2.213 -1.029", "O 0.031 -1.647 -2.425", "O -0.508 2.814 1.407", "H 1.575 1.742 -1.508", "H -3.253 -0.779 -1.600", "H -0.026 1.911 -3.981", "H -0.196 0.053 3.578", "H 2.792 -0.037 1.221", "H -1.096 2.978 -1.611", "H 2.194 -2.685 3.130", "H -1.310 0.122 0.762", "H 0.507 -2.384 -1.084", "H 0.719 -1.722 -3.101", "H -0.934 2.492 -0.100", "H 1.586 -3.212 -0.247", "H 1.661 0.503 -0.482", "H -0.993 3.576 1.757", "H -0.910 2.001 1.856"], "intermediate 2": ["O 1.935 -0.270 0.732", "Hf -0.085 -0.621 1.764", "O 0.333 -2.572 1.056", "O -0.229 1.488 1.867", "O -0.913 -0.226 -0.239", "Hf -0.325 -0.450 -2.284", "O 0.450 -2.434 -1.480", "O 1.500 0.432 -1.714", "O 0.933 2.797 -0.290", "F -2.020 -1.455 -2.746", "F 0.530 -1.055 -4.004", "O -1.153 1.286 -2.900", "O -1.878 -1.109 2.554", "O -2.483 2.001 0.500", "O 0.912 -0.745 3.517", "H 2.541 -1.027 0.761", "H 0.424 -2.549 -0.453", "H -0.016 1.908 2.712", "H 1.327 -2.722 -1.776", "H 1.853 -0.005 -0.247", "H 1.163 2.033 -0.864", "H -1.577 0.496 -0.162", "H -2.647 -1.383 2.038", "H 2.268 0.458 -2.301", "H -0.757 2.148 -2.715", "H -1.686 1.976 1.095", "H -2.316 2.735 -0.110", "H -0.272 -3.275 1.335", "H 0.530 2.370 0.504", "H 1.659 -0.230 3.847"], "saddle 3": ["O 0.771 2.274 1.269", "Hf -0.166 0.531 2.050", "O 1.609 -0.501 1.010", "O -1.738 1.269 3.105", "O -1.231 0.741 0.216", "Hf -0.085 0.428 -2.473", "O 1.410 -0.668 -1.535", "O -0.377 -0.856 -4.016", "O 0.811 2.129 -1.271", "F -1.731 1.581 -2.642", "F 1.014 1.447 -3.817", "O -0.730 -1.493 2.128", "O 1.054 0.580 3.705", "O -0.523 -3.022 -0.057", "O -1.573 -1.027 -1.537", "H 1.603 2.559 1.672", "H 1.780 -1.401 1.326", "H -1.090 -3.797 0.072", "H 1.464 -1.610 -1.753", "H 0.092 -0.708 -4.848", "H 0.833 2.201 -0.239", "H -1.679 1.480 4.046", "H -1.620 1.604 0.019", "H -1.566 -1.682 2.579", "H 1.617 2.538 -1.618", "H 2.001 0.769 3.706", "H -0.606 -2.491 0.791", "H 1.547 -0.571 -0.010", "H -1.182 -1.858 -1.153", "H -1.708 -0.447 -0.722"], "the products' complex": ["O 1.038 -0.154 3.729", "Hf -0.220 -0.444 2.167", "O 1.317 -1.444 1.115", "O -1.571 1.008 2.818", "O -1.437 -0.918 0.320", "Hf 0.987 -0.168 -2.873", "O 1.347 -1.827 -1.384", "O -0.929 -0.068 -2.017", "O 1.682 1.042 -1.308", "F 0.556 -1.789 -4.023", "F 2.899 -0.236 -3.556", "O -1.195 -2.037 2.950", "O -1.678 3.079 1.174", "O 0.502 1.237 -4.253", "O 0.376 1.276 0.877", "H 1.887 -0.604 3.835", "H 1.337 -1.681 -0.356", "H -2.264 0.762 3.446", "H 1.015 -2.719 -1.562", "H -1.235 -0.569 -0.631", "H 2.628 1.174 -1.161", "H -1.829 -1.798 0.229", "H -1.569 0.607 -2.283", "H -1.938 -2.497 2.537", "H -1.811 2.357 1.852", "H -2.391 2.958 0.529", "H -0.371 1.624 -4.397", "H 2.225 -1.375 1.439", "H 0.904 1.182 0.003", "H -0.262 2.021 0.784"], "saddle 4": ["O 2.352 1.194 -0.663", "Hf -2.145 0.930 0.349", "O -1.962 2.932 0.710", "O -3.979 1.003 -0.581", "O -0.217 0.471 0.734", "Hf 1.520 -0.417 0.850", "O -2.220 -1.275 -0.339", "O 1.454 -1.312 -1.226", "O 1.273 -1.738 2.379", "F 0.912 0.668 -2.720", "F -0.146 -2.545 0.208", "O -1.370 1.240 -1.800", "O 3.650 -1.353 0.445", "O -2.929 0.388 2.156", "O 2.498 0.799 2.133", "H 2.296 2.107 -0.342", "H -2.702 3.542 0.589", "H -4.292 0.551 -1.373", "H -1.410 -1.842 -0.090", "H 1.161 -0.657 -1.929", "H 0.637 -2.414 2.092", "H -3.015 -1.788 -0.136", "H -0.459 1.011 -2.178", "H -2.003 1.209 -2.532", "H 3.705 -2.098 -0.175", "H 4.180 -1.605 1.218", "H 0.723 -1.958 -1.038", "H -2.347 0.209 2.906", "H 2.997 1.585 1.876", "H 1.839 1.162 -1.523"], "intermediate 3": ["O 2.054 1.634 2.096", "Hf 0.833 0.198 1.322", "O 2.706 -0.518 0.141", "O -0.814 0.563 2.491", "O 0.233 1.083 -0.339", "Hf -0.041 0.548 -2.255", "O 1.802 -0.378 -2.288", "O 0.370 2.347 -3.102", "O -2.244 1.163 -2.136", "F -3.410 -0.715 -0.998", "F -0.557 -0.234 -4.073", "O 0.170 -1.718 0.865", "O -0.971 -1.389 -1.467", "O 1.892 -1.063 3.029", "O -3.312 -0.323 1.652", "H 2.745 1.539 2.764", "H 2.459 -0.516 -0.844", "H -0.923 1.421 2.925", "H 2.108 -0.948 -3.007", "H 0.620 3.116 -2.572", "H -2.823 0.466 -1.658", "H 1.445 -1.871 3.328", "H -0.544 -1.620 -0.582", "H 0.642 -2.542 1.043", "H -1.946 -1.275 -1.270", "H -2.408 -0.012 1.895", "H 2.155 -0.589 3.835", "H 3.470 0.073 0.227", "H -2.404 2.013 -1.699", "H -3.305 -0.453 0.674"], "saddle 5": ["O -0.669 2.169 2.672", "Hf 0.591 1.026 1.555", "O 0.693 2.614 -0.116", "O 0.646 -0.666 2.737", "O -0.730 0.208 0.284", "Hf -0.861 -0.333 -1.621", "O 1.079 -1.026 -1.896", "O -0.102 1.458 -2.334", "O -2.868 0.865 -1.673", "F -3.371 -1.341 -0.727", "F -1.695 -1.094 -3.317", "O 2.257 1.981 2.296", "O -1.139 -2.482 -0.872", "O 0.182 -2.954 1.415", "O 2.204 -0.004 0.225", "H -1.627 2.043 2.636", "H 1.520 3.105 -0.230", "H 1.301 -0.749 3.444", "H 1.201 -1.987 -1.891", "H 0.598 1.438 -3.003", "H -3.356 0.091 -1.235", "H 0.382 -2.111 1.915", "H -0.658 -2.664 -0.015", "H 3.125 2.148 1.907", "H -2.104 -2.358 -0.653", "H 1.851 -0.420 -0.628", "H 1.047 -3.342 1.217", "H 0.432 2.246 -1.022", "H -2.899 1.605 -1.047", "H 2.970 0.535 -0.020"], "intermediate 4": ["O 3.035 -1.218 -1.440", "Hf 1.736 0.004 -0.410", "O 3.160 1.379 0.031", "O 1.725 -1.068 1.383", "O 0.078 0.949 0.175", "Hf -1.765 0.666 0.927", "O -2.127 -0.368 -0.904", "O -0.849 -1.257 1.783", "O -3.491 -0.153 1.723", "F -2.633 2.376 0.337", "F -1.242 1.521 2.728", "O 0.192 -1.543 -1.237", "O 1.315 0.742 3.507", "O 1.298 0.998 -2.429", "O -1.277 1.029 -3.022", "H 2.895 -1.916 -2.091", "H 2.959 2.176 0.540", "H 2.311 -1.825 1.519", "H -2.951 -0.864 -1.007", "H -1.094 -1.513 2.684", "H -3.731 -1.077 1.865", "H 0.157 -1.293 1.715", "H -0.752 -1.191 -1.183", "H 0.329 -1.854 -2.144", "H 1.536 0.103 2.792", "H 0.415 1.048 3.274", "H 0.326 1.043 -2.688", "H 1.777 0.651 -3.198", "H -1.675 0.536 -2.248", "H -1.657 1.920 -2.981"], "saddle 6": ["O 2.374 0.091 0.666", "Hf 0.570 -0.506 1.479", "O 0.921 -2.370 0.190", "O 0.169 1.291 2.345", "O -0.654 0.071 -0.151", "Hf -0.313 0.362 -2.182", "O 0.539 -1.572 -2.211", "O 1.773 1.106 -1.630", "O -0.522 3.362 0.573", "F -2.115 -0.293 -2.748", "F 0.347 0.653 -4.075", "O -0.905 2.337 -1.998", "O -1.373 -1.488 2.030", "O -2.942 -0.196 0.666", "O 1.294 -1.493 3.083", "H 3.078 -0.561 0.536", "H 0.355 -3.135 0.378", "H -0.650 2.962 -0.320", "H 1.182 -1.860 -2.873", "H 2.090 0.733 -0.736", "H -0.281 2.617 1.169", "H -1.739 0.008 0.125", "H -1.591 -1.570 2.970", "H 2.474 0.916 -2.273", "H -0.692 3.030 -2.637", "H -2.191 -0.991 1.510", "H -3.449 -0.757 0.061", "H 0.788 -2.137 -0.804", "H 0.533 1.568 3.197", "H 0.930 -2.178 3.658"]}, "run_times": ["search by a learned potential (OrbMol-v2) plus a model of solvation (30 atoms): 943 s on 32 vCPUs (AMD EPYC).", "convergence of saddles, with the descents to their ends, by B3LYP-D4 in C-PCM water, in PySCF, 14 runs (30 atoms): 606 to 2,232 s each on 16 vCPUs (AMD EPYC, Intel Xeon).", "relaxation of the lowest candidates by B3LYP-D4 in C-PCM water, in PySCF, 12 runs (30 atoms): 356 to 995 s each on 16 vCPUs (AMD EPYC, Intel Xeon).", "search by a learned potential (OrbMol-v2) plus a model of solvation, 5 runs (15 to 30 atoms): 150 to 2,827 s each on 16 vCPUs (AMD EPYC, Intel Xeon).", "vibrations by B3LYP-D4 in C-PCM water, in PySCF, 13 runs (30 atoms): 968 to 2,178 s each on 32 vCPUs (AMD EPYC, Intel Xeon).", "def2-TZVPD single points in PySCF, in four functionals in SMD water, and in ωB97M-V also in C-PCM and a vacuum, 19 runs (30 atoms): 970 to 1,678 s each on 8 vCPUs (AMD EPYC, Intel Xeon).", "relaxation of the lowest candidates by B3LYP-D4 in C-PCM water, in PySCF (15 atoms): 427 s on 8 vCPUs (AMD EPYC).", "vibrations by B3LYP-D4 in C-PCM water, in PySCF (15 atoms): 311 s on 16 vCPUs (AMD EPYC).", "relaxation of the lowest candidates by B3LYP-D4 in C-PCM water, in PySCF, 5 runs (2 to 15 atoms): 12 to 189 s each on 4 vCPUs (AMD EPYC, Intel Xeon).", "vibrations by B3LYP-D4 in C-PCM water, in PySCF, 5 runs (2 to 15 atoms): 7 to 337 s each on 4 vCPUs (AMD EPYC, Intel Xeon).", "def2-TZVPD single points in PySCF, in four functionals in SMD water, and in ωB97M-V also in C-PCM and a vacuum, 6 runs (2 to 15 atoms): 11 to 422 s each on 4 vCPUs (AMD EPYC).", "search by a learned potential (OrbMol-v2) plus a model of solvation, 3 runs (2 to 9 atoms): 11 to 290 s each on 4 vCPUs (AMD EPYC)."]}